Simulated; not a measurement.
{"formula": "La2Co2Al2C", "space_group": "C2/m", "property": "electric field gradients and quadrupole couplings", "method": {"name": "r²SCAN", "program": "dft", "known_error": "In our tests on 74 crystals, none a known magnet or with a U, 83 quadrupole couplings lay typically 10% from the measured ones, but small ones can be far off, and in four salts with nearly degenerate d orbitals Fe's Mössbauer splittings were mostly 1.6 to 3 times too large."}, "notes": ["The gradients are for atoms at rest. Vzz is the tensor's principal value of largest size. A coupling is the size of eQVzz/h, for the isotope's tabulated quadrupole moment Q (Stone, IAEA, INDC(NDS)-0833, 2021).", "The gradients are those of the magnetic state, whose order, uneven filling of the orbitals or slight distortion can give a site a gradient or an asymmetry that the structure's symmetry forbids. Where it makes a site's atoms differ, the largest is given. An NQR line leaves out the hyperfine field of that order, which would split it.", "The remaining notes are on the crystal's structure and ground state.", "r²SCAN puts the magnetic metals Cr, Fe and Co too low in energy beside many of their compounds, so one that has been made can seem unstable, most of all where that element is among its competing phases.", "r²SCAN can give a metal moments that are too large, or that the real one lacks, and can choose the wrong order."], "caution": "Some of these results are doubtful; see the notes after them.", "structure": {"cell": {"a": 11.394, "b": 4.186, "c": 7.342, "beta": 130.44}, "sites": [["La", "4i", 0.4456, 0, 0.7071], ["Co", "4i", 0.1854, 0, 0.0881], ["Al", "4i", 0.1797, 0, 0.7554], ["C", "2a", 0, 0, 0]], "relaxed_in": "r²SCAN", "starting_structure": "a calculated one from the Alexandria database"}, "values": {"sites": {"La": {"Vzz_1e21_V_per_m2": 2.88, "asymmetry": 0.71, "isotope": "139La", "quadrupole_coupling_size_MHz": 14.4, "highest_NQR_line_MHz": 2.92}, "Co": {"Vzz_1e21_V_per_m2": -3.78, "asymmetry": 0.63, "isotope": "59Co", "quadrupole_coupling_size_MHz": 38.4, "highest_NQR_line_MHz": 7.88}, "Al": {"Vzz_1e21_V_per_m2": -2.08, "asymmetry": 0.91, "Vzz_axis": "at 28° to its shortest bond (to Co)", "isotope": "27Al", "quadrupole_coupling_size_MHz": 7.39, "highest_NQR_line_MHz": 1.98}, "C": {"Vzz_1e21_V_per_m2": -3.17, "asymmetry": 0.21}}}, "ground_state": {"method": "r²SCAN", "program": "dft", "energy_above_hull_meV_per_atom": 55, "magnetic_order": "antiferromagnetic"}, "notes_on_the_results": {"notes": ["By Löwdin's projections, Al's p orbital along the axis of Vzz holds 0.86 electrons, and the two across it 0.75 each on average. These counts move charge from anions to cations, so they compare only between sites with like neighbours, and to about 0.03 electron. In our tests an imbalance of under 0.2 electron followed the gradient poorly.", "At La, Co and C, a coarser mesh of k-points may change the gradient by up to a quarter, or by 0.04 × 10²¹ V/m² where it is small.", "Where the asymmetry is near 1, Vzz's sign and axis say little.", "The remaining notes are on the crystal's structure and ground state.", "In its magnetic order, a distortion strains the crystal by up to 0.8% and shifts atoms by up to 0.03 Å, which is averaged out in the structure that is given."]}, "run_times": {"this_property": ["r²SCAN single point with electric field gradients, 2 runs (14 atoms, spin-polarised): 2.9 min (320 k-points) and 5.0 min (847 k-points) on 16 vCPUs (AMD EPYC).", "r²SCAN single point (14 atoms, 336 k-points, spin-polarised): 98 s on 16 vCPUs (AMD EPYC).", "Together these used 2.5 vCPU-hours."]}}